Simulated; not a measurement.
{"formula": "VS3", "space_group": "P2_1/m", "property": "quasiparticle band gap", "method": {"name": "G₀W₀ from r²SCAN, without phonons or spin–orbit coupling, but for the values that name the coupling", "program": "VASP 6.6.1", "known_error": "In our tests on 16 magnetic insulators of 3d metals, G₀W₀ from r²SCAN missed the measured gap, mostly an optical one, by 0.35 eV on average and by 1.1 at worst, and was usually too narrow."}, "notes": ["Whether the gap is direct is judged in the zone of the magnetic cell, which is twice as large as the crystal's primitive cell and folds its bands.", "VASP gives the quasiparticle levels, in the ground state's magnetic order, and our own scripts extrapolate them in k-points and basis and interpolate them between k-points.", "The remaining notes are on the crystal's structure and ground state.", "r²SCAN+rVV10 can choose the wrong magnetic order, or give one to a crystal that really has none."], "caution": "The crystal's structure or ground state is in some doubt; see the notes after the results.", "values": {"band_gap_eV": 0.84, "gap_type": "indirect", "least_direct_gap_eV": 1.15, "numerical_error_eV": 0.18, "band_gap_with_spin_orbit_eV": 0.84, "band_gap_in_r²SCAN_eV": 0.47, "quasiparticle_weight_at_valence_top": 0.69, "quasiparticle_weight_at_conduction_bottom": 0.7}, "structure": {"cell": {"a": 4.859, "b": 3.341, "c": 8.851, "beta": 97.57}, "sites": [["V", "2e", 0.2143, 0.25, 0.3495], ["S", "2e", 0.0349, 0.25, 0.8182], ["S", "2e", 0.6263, 0.25, 0.8242], ["S", "2e", 0.7382, 0.25, 0.4535]], "relaxed_in": "r²SCAN+rVV10", "starting_structure": "a calculated one from the Alexandria database"}, "ground_state": {"method": "r²SCAN+rVV10", "program": "our DFT code", "energy_above_hull_meV_per_atom": 23, "band_gap_eV": 0.46, "magnetic_order": "antiferromagnetic"}, "notes_on_the_results": {"notes": ["By their charge within the atoms' spheres, at the nearest k-points that were calculated, the states at the top are 58% V d and 21% S p, and those at the bottom 54% V d and 15% S p. In these runs r²SCAN's own gap is 0.47 eV. The electrons' permittivity ε∞, in the RPA on r²SCAN's orbitals, is 8.6 on the finest mesh, and 9.2 on the one before. The quasiparticles' weights Z are 0.69 at the top and 0.70 at the bottom.", "Convergence: meshes of 4 and 8 k-points, with the screening and the empty bands cut off at 100 eV, put the two edge states 0.84 eV apart. Extrapolating the mesh changes that by +0.01 eV, and extrapolating the basis by −0.01 eV. These steps are numerical, and only their sum is G₀W₀'s gap. The basis's effect was found on a coarse mesh, in the chemical cell with parallel spins, with cutoffs of up to 380 eV, and carried to these states by a fit on their orbitals. The gap's numerical error is about ±0.18 eV, mostly from the basis.", "With spin–orbit coupling and the spins along c, the gap is 0.84 eV. The shifts are those of like states in PBEsol+U, at the edges' k-points and others near them in energy. They are found in a fixed potential, so any reordering of the d orbitals is left out. Self-consistent r²SCAN+U was tried first, but didn't finish, or didn't reach this state or find its like levels.", "The remaining notes are on the crystal's structure and ground state.", "Learned potentials relaxed some other structures of this formula and put them higher, and DFT didn't calculate them, so one may still be lower."]}, "run_times": {"this_property": ["Our DFT code, r²SCAN+rVV10 single point with band energies (16 atoms, 160 k-points, bands at 1 k-point, spin-polarised): 16 s on 16 vCPUs (AMD EPYC)."]}}